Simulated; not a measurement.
{"formula": "LaNiO3", "space_group": "R-3c", "property": "relaxed structure and formation energy", "method": {"name": "r²SCAN", "program": "dft", "known_error": "On oxides and halides in our tests, it missed measured formation enthalpies by 0.07 eV per atom and volumes by 1% on average."}, "notes": ["A learned potential took the relaxation's first steps, and DFT finished it. No distortion of lower symmetry was looked for, except any that an order of spins or orbitals brings, so the crystal may be unstable against one.", "The hull is built from a list of measured and predicted phases of these elements, in the same method. Most of those were relaxed by a learned potential and then loosely by DFT, which in a few left the potential's cell as it was.", "In our tests the cohesive energies of 22 transition metals missed by 0.4 eV per atom on average, and a compound carries its elements' errors in proportion.", "The states at the Fermi level are averaged over about 0.1 eV.", "The formation energy is relative to double hcp La, ferromagnetic fcc Ni and O₂ molecules.", "Without a U, r²SCAN can turn an insulating oxide or halide with moments into a metal.", "r²SCAN can give a metal moments that are too large, or that the real one lacks, and can choose the wrong order."], "caution": "Some of these results are doubtful; see the notes after them.", "values": {"formation_energy_eV_per_atom": -2.488, "energy_above_hull_meV_per_atom": 0, "cohesive_energy_eV_per_atom": 5.91, "band_gap_eV": 0.0, "states_at_fermi_level_per_eV_per_atom": 0.12, "unenhanced_sommerfeld_coefficient_mJ_per_K2_per_mol_of_atoms": 0.28, "density_g_per_cm3": 7.24, "volume_Å3_per_atom": 11.26, "magnetic_order": "ferromagnetic", "kind_of_order_is_decided_in_this_method": true, "net_moment_μB_per_formula_unit": 1.0, "dimensions_of_bonding": 3, "is_polar": false, "nearest_neighbours_Å": {"Ni–O": 1.94, "La–O": 2.44}, "neighbours": {"La": "12 O (3 at 2.44, 6 at 2.71 and 3 at 3.02 Å) [distorted LaO₁₂ cuboctahedron]", "Ni": "6 O at 1.94 Å [NiO₆ octahedron]", "O": "2 Ni at 1.94 Å (163° apart) and 4 La (1 at 2.44, 2 at 2.71 and 1 at 3.02 Å)"}, "shortest_distances_of_other_pairs_Å": {"La–Ni": 3.27, "La–La": 3.83, "Ni–Ni": 3.83}, "lowest_mixture_of_other_formulas": [{"formula": "La4Ni3O10", "space_group": "Cmce", "share_of_atoms": 0.85, "formation_energy_eV_per_atom": -2.693, "structure_is_from": "the Materials Project"}, {"formula": "Ni2O3", "space_group": "R-3c", "share_of_atoms": 0.125, "formation_energy_eV_per_atom": -1.069, "structure_is_by_analogy": true}, {"formula": "O2", "space_group": "C2/m", "share_of_atoms": 0.025, "formation_energy_eV_per_atom": -0.028, "structure_is_from": "the Materials Project"}], "energy_above_that_mixture_meV_per_atom": -65}, "measured": ["Measured at an unlisted temperature: a = 5.453 Å and c = 13.101 Å (García-Muñoz et al., Physical Review B, 1992; COD 1000308). The relaxed volume is 0.2% larger. In the measured cell, the relaxed fractional coordinates put every atom within 0.04 Å of its measured place.", "Measurements find no magnetic order, down to 4 K, by beta-detected NMR, on a single crystal (Karner et al., arXiv:1906.07878, 2019).", "The measured bulk modulus is about 188 GPa, at room temperature (quoted by Masys and Jonauskas, arXiv:1501.07722, 2015).", "The measured Debye temperature is 465 K, from the low-temperature heat capacity, on a single crystal (Zhang et al., arXiv:1705.00570, 2017).", "The measured mean linear thermal expansion is 13.7 × 10⁻⁶/K, a mean over that range, from 298 to 1,223 K, by dilatometry, on a porous polycrystal (Yaremchenko et al., ECS Transactions, 2019).", "The measured resistivity is 125 μΩ cm, at 300 K, by a four-probe method, on a single crystal (Zhang et al., arXiv:1705.00570, 2017).", "The measured Sommerfeld coefficient is 11.7 mJ/K² per mole of formula units, on a single crystal (quoted by Zhang et al., Nature Communications, 2020).", "Measured: Sommerfeld coefficient 2.34 mJ/(K² mol of atoms) (on a single crystal).", "Measured: density 7.219 g/cm³ (rhombohedral).", "Measured: density 7.212 g/cm³ (perovskite, from unit-cell volume).", "Measured: volume 11.25 Å³/atom (diffraction)."], "structure": {"cell": {"a": 5.461, "c": 13.084}, "sites": [["La", "6a", 0, 0, 0.25], ["Ni", "6b", 0, 0, 0], ["O", "18e", 0.4471, 0, 0.25]], "relaxed_in": "r²SCAN", "before_relaxation": {"source": "a measured one from the Crystallography Open Database", "space_group": "R-3c", "cell": {"a": 5.453, "c": 13.101}, "sites": [["La", "6a", 0, 0, 0.25], ["Ni", "6b", 0, 0, 0], ["O", "18e", 0.4532, 0, 0.25]]}}, "notes_on_the_results": {"notes": ["Another structure of this formula, one from the Materials Project in space group C2/c, lies 1 meV per atom below the crystal, which counts as a tie, and has nearly the same volume.", "The relaxed crystal is itself among the listed phases, one from the Materials Project, and the Materials Project or the COD lists a sample in its space group.", "The Ni ions lie on a symmetry axis and, by a rough count from the net moment, may have their d level partly filled, and no run started from a Jahn–Teller distortion that alternates from ion to ion. So r²SCAN could have missed a gap that needs such a distortion, or an order of the orbitals or charges.", "It has no gap, as the valence and conduction bands overlap, by at least 0.52 eV."]}, "run_times": {"relaxation_and_ground_state": ["r²SCAN single point, 6 runs: from 4 s (10 atoms, 6×6×6 k-mesh, light settings) to 24 s (10 atoms, 8×8×8 k-mesh, spin-polarised, light settings) on 4 vCPUs (AMD EPYC), summing to 88 s.", "r²SCAN single point, 8 runs (spin-polarised): from 7 s (20 atoms, 108 k-points, light settings) to 2.0 min (40 atoms, 256 k-points) on 16 vCPUs, summing to 4.5 min.", "r²SCAN relaxation, 3 runs (spin-polarised): from 67 s (10 atoms, 7×7×7 k-mesh, 6 steps) to 14 min (40 atoms, 100 k-points, 16 steps) on 16 vCPUs (AMD EPYC), summing to 16 min.", "r²SCAN single point with band energies, 5 runs (10 atoms, 1,024 k-points, spin-polarised): from 21 s (bands at 69 k-points) to 85 s (bands at 688 k-points) on 16 vCPUs, summing to 3.0 min.", "Together these used 6.5 vCPU-hours."]}}